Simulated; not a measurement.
{"formula": "Eu2SnO4", "space_group": "Pbam", "property": "orbital make-up of the electronic states", "method": {"name": "r²SCAN, with Löwdin's projections of the states", "program": "our DFT code", "known_error": "In our tests on 61 crystals, our DFT code and VASP agreed within 0.05 eV on a centre and 1 point on a share nine times in ten, but another choice of orbitals often changes a share by 10 to 60% of itself, and typically moves a centre by 0.1 eV, or by 0.3 for an early metal's d and 0.7 for a metal's p."}, "notes": ["Our DFT code projects the states on free atoms' orbitals, made orthogonal by Löwdin's method, and our own script averages over energy, so counts and shares are approximate.", "A shell's centre is the mean energy of the middle 80% of its filled states, over all its element's atoms, and its marks are the means around their 10% and 90% points. Its count includes its share of the bonds, so a formally empty shell has one too.", "What a shell has below the lowest energy that is counted, as in the 2s bands of N, O and F, is left out, so its count can be short.", "Energies are from the Fermi level, and states are counted down to −12 eV, or −17 for Sn 5s. A shell may have gaps between its marks, so its centre is a mean and needn't be a level. Weight in a distant band can pull a mark far out, and the centre too.", "Densities of states are of both spins, and are converged to about 5%, except beside narrow peaks and in dips. Those at the Fermi level are averaged over about 0.1 eV, so beside a steep edge they take in its tail.", "The rest of the states lies in shells that aren't named, such as most elements' outer s, or in no orbital, as between the atoms. Most metals' empty p shells aren't projected on, so their neighbours' counts and shares take in part of that weight.", "The d shell of Eu is wide enough to take in part of the neighbours' states, so its weight in the filled states and at the Fermi level can be too high.", "These states are calculated without spin–orbit coupling, which would split Eu 4f and Sn 5p.", "The remaining notes are on the crystal's structure and ground state.", "r²SCAN puts Eu's filled 4f levels too high, which narrows the gap of a compound of divalent Eu or closes it, and its volume can be 5% too small.", "Without a U, r²SCAN can turn an insulating oxide or halide with moments into a metal.", "r²SCAN can choose the wrong magnetic order in a metal."], "caution": "The crystal's structure or ground state is in some doubt; see the notes after the results.", "structure": {"cell": {"a": 6.042, "b": 9.982, "c": 3.375}, "sites": [["Eu", "4g", 0.0671, 0.3232, 0], ["Sn", "2b", 0, 0, 0.5], ["O", "4g", 0.2132, 0.05, 0], ["O", "4h", 0.1314, 0.8106, 0.5]], "relaxed_in": "r²SCAN", "starting_structure": "a calculated one from the Open Quantum Materials Database"}, "values": {"filled_shells": {"Eu 5d": {"electrons_per_atom": 0.9, "centre_eV": -5.35, "lower_mark_eV": -7.6, "upper_mark_eV": -1.8}, "Eu 4f": {"electrons_per_atom": 6.8, "centre_eV": -0.24, "lower_mark_eV": -0.4, "upper_mark_eV": -0.1}, "Sn 5s": {"electrons_per_atom": 0.7, "centre_eV": -9.18, "lower_mark_eV": -9.8, "upper_mark_eV": -4.9}, "Sn 5p": {"electrons_per_atom": 0.9, "centre_eV": -6.79, "lower_mark_eV": -7.4, "upper_mark_eV": -5.7}, "O 2p": {"electrons_per_atom": 4.9, "centre_eV": -5.28, "lower_mark_eV": -7.5, "upper_mark_eV": -4.3}}, "states_at_the_fermi_level_per_eV_per_atom": null, "mean_states_per_eV_per_atom_in_ranges_from_the_fermi_level": {"−1.5 to 0 eV": 1.33, "−0.3 to 0 eV": 4.57, "0 to 0.3 eV": 0.11, "0 to 1.5 eV": 0.2}, "shares_at_the_fermi_level_percent": {"Eu 4f": 95, "O 2p": 2, "Eu 5d": 1, "Sn 5s": 1, "the rest": 1}, "states_at_the_fermi_level_per_eV_per_atom_of_its_element": null}, "ground_state": {"method": "r²SCAN", "program": "our DFT code", "energy_above_hull_meV_per_atom": 122, "magnetic_order": "ferromagnetic"}, "notes_on_the_results": {"notes": ["No value is given for the states at the Fermi level, since the states vary too steeply with energy there for an average to describe them.", "Within 1.5 eV of the Fermi level the density of states, per eV and atom and averaged over about 0.1 eV, is highest (5.51) at −0.25 eV. It stays above half of that from −0.42 to −0.08 eV. Unaveraged, it is under 0.002, as in a gap or a very light band, from about −3.95 to −1.30 eV.", "The remaining notes are on the crystal's structure and ground state.", "Learned potentials relaxed some other structures of this formula and put them higher, and DFT didn't calculate them, so one may still be lower.", "Going by its formulas, the lowest mixture of competing phases holds more trivalent Eu than the crystal does. r²SCAN binds that ion too weakly, and so puts the crystal too low against that mixture."]}, "run_times": {"this_property": ["Our DFT code, r²SCAN single point with density of states (14 atoms, 264 k-points, 1,463-point k-mesh for the density of states, spin-polarised): 59 s on 16 vCPUs (AMD EPYC)."]}}